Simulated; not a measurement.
{"formula": "C7H7LiO4", "space_group": "P2_1/c", "property": "band gap", "method": {"name": "HSE06, without phonons or spin–orbit coupling, but for the values that name the coupling", "program": "dft", "known_error": "In our tests on crystals other than halides to which it gave 4 to 6 eV, HSE06 missed 14 measured band gaps by 0.4 eV on average, nearly always too narrow, and 28 edges of absorption by as much, either way."}, "values": {"band_gap_eV": 4.26, "gap_type": "direct", "valence_top_at": "Γ", "conduction_bottom_at": "Γ", "least_direct_gap_eV": 4.26, "band_gap_with_spin_orbit_eV": 4.26}, "structure": {"cell": {"a": 12.871, "b": 4.673, "c": 12.708, "beta": 109.86}, "sites": [["Li", "4e", 0.0037, 0.0501, 0.3523], ["H", "4e", 0.0959, -0.0215, 0.8491], ["H", "4e", 0.142, 0.2192, 0.7897], ["H", "4e", 0.1816, 0.6048, 0.7142], ["H", "4e", 0.2864, 0.5833, 0.4201], ["H", "4e", 0.3888, 0.0628, 0.7808], ["H", "4e", 0.4401, 0.2303, 0.4696], ["H", "4e", 0.488, -0.034, 0.6497], ["C", "4e", 0.1549, 0.7183, 0.5386], ["C", "4e", 0.2509, 0.5212, 0.5711], ["C", "4e", 0.2837, 0.118, 0.1757], ["C", "4e", 0.309, 0.0347, 0.9982], ["C", "4e", 0.3673, 0.177, 0.7019], ["C", "4e", 0.3949, 0.2298, 0.0261], ["C", "4e", 0.4224, 0.1235, 0.6274], ["O", "4e", 0.0737, 0.1379, 0.7946], ["O", "4e", 0.1136, 0.7035, 0.938], ["O", "4e", 0.1165, 0.7061, 0.1145], ["O", "4e", 0.2353, 0.0538, 0.2519]], "relaxed_in": "r²SCAN+rVV10", "starting_structure": "a measured one from the Crystallography Open Database"}, "ground_state": {"method": "r²SCAN+rVV10", "program": "dft", "energy_above_hull_meV_per_atom": 133, "band_gap_eV": 3.45, "magnetic_order": "none"}, "notes_on_the_results": {"notes": ["Spin–orbit coupling doesn't change the gap in r²SCAN on this structure, and so is taken not to change HSE06's."]}, "run_times": {"this_property": ["HSE06 single point with band energies (76 atoms, 12 k-points, bands at 6 k-points): 30 s on 32 vCPUs (AMD EPYC).", "r²SCAN single point, 2 runs (76 atoms): 10 s (16 k-points) and 19 s (60 k-points) on 16 vCPUs (AMD EPYC).", "r²SCAN single point with band energies, 2 runs (76 atoms, 16 k-points): 11 s (bands at 5 k-points) and 23 s (bands at 55 k-points) on 16 vCPUs (AMD EPYC).", "r²SCAN+SOC single point with band energies (76 atoms, 16 k-points, with a search for the band edges over many further k-points): 41 s on 16 vCPUs (AMD EPYC).", "Together these used 44 vCPU-minutes.", "Of these, the runs added for a study of the band edges with spin–orbit coupling (methods run: r²SCAN, r²SCAN+SOC) used 28 vCPU-minutes.", "A calculation may also rest on runs that weren't added for it."]}}